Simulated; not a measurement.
{"formula": "Ba3Mn2O8", "space_group": "R-3m", "property": "vacancy", "of": {"defect": "Ba vacancy", "site": ["Ba", "6c", 0, 0, 0.2069], "charge": 0}, "method": {"name": "r²SCAN+U (U = 1.7 eV on Mn) supercell, relaxed in a fixed cell", "program": "dft", "known_error": ""}, "notes": ["It is in an antiferromagnetic supercell of 78 atoms that repeats every 11.3 Å.", "In the compound the chemical potential of Ba is at most its element's, and wherever it is lower, the vacancy costs less by as much.", "Only the neutral defect was calculated, though in a crystal with a gap a charged one may cost less.", "An element's sites are numbered in the order in which the structure lists them.", "The remaining notes are on the crystal's structure and ground state.", "In our tests on oxides, the gap in r²SCAN with a U missed measured ones by 0.5 eV on average, and was about as often too wide as too narrow.", "r²SCAN+U can choose the wrong magnetic order, or give one to a crystal that really has none."], "caution": "Some of these results are doubtful; see the notes after them.", "values": {"formation_energy_with_its_atom_put_in_its_element_eV": 7.95, "element_as": "bcc Ba (space group Im-3m)", "change_of_net_moment_muB": 0.1}, "structure": {"cell": {"a": 5.718, "c": 21.442}, "sites": [["Ba", "3a", 0, 0, 0], ["Ba", "6c", 0, 0, 0.2069], ["Mn", "6c", 0, 0, 0.4071], ["O", "6c", 0, 0, 0.329], ["O", "18h", 0.1608, 0.8392, 0.5657]], "relaxed_in": "r²SCAN+U (U = 1.7 eV on Mn)", "starting_structure": "a measured one from the Crystallography Open Database"}, "ground_state": {"method": "r²SCAN+U", "program": "dft", "energy_above_hull_meV_per_atom": 0, "magnetic_order": "antiferromagnetic"}, "notes_on_the_results": {"notes": ["Of the sites that DFT relaxed, the cheapest is Ba2.", "Relaxing moves the nearest atoms: 10 O by 0.13 Å outwards on average.", "The crystal's gap in r²SCAN+U is 2.13 eV, and the vacancy leaves 2.0 empty states about 0.1 eV above the valence band. Its filled levels lie up to about 0.1 eV above the valence band.", "If Ba's charge in the crystal is +2, as was assumed, its vacancy leaves two holes. A U can hold them on single atoms, so relaxations were started with them on chosen atoms, and with none chosen. In the lowest, no single atom with a U takes up much of them. Every start ended in that state. No start put a lone hole on a single anion. Other placements may be lower.", "A learned potential (PET-OMat) gave DFT its first guess, and found no other low minimum by pushing the atoms around this vacancy. Two further starting structures for DFT, on one of the sites, had a new bond between two of the vacancy's anions. Those gave no clearly lower form. Also relaxed: Ba2 from a starting structure with bonded anions, 2.97 eV higher, or less, since a start of its electrons didn't finish (its largest move is O's 0.91 Å and its shortest new contact is O–O at 1.44 Å). A further site was relaxed only with that potential, which puts Ba1 higher, though it can misrank them."]}, "run_times": {"this_property": ["The learned potential PET-OMat, relaxations of a supercell with a vacancy (77 atoms, 2 defect positions): 1.7 min on 16 vCPUs (AMD EPYC).", "r²SCAN+U relaxation in a fixed cell, 9 runs (8 k-points, spin-polarised): from 92 s (78 atoms, 5 steps) to 9.5 min (77 atoms, 10 steps) on 16 vCPUs (AMD EPYC), summing to 48 min.", "r²SCAN+U single point, 2 runs (13 atoms, spin-polarised): 25 s (48 k-points) and 31 s (108 k-points) on 4 vCPUs (AMD EPYC).", "r²SCAN+U single point (77 atoms, 18 k-points, spin-polarised): 3.2 min on 16 vCPUs (AMD EPYC).", "r²SCAN+U relaxation in a fixed cell, with its SCF unconverged (77 atoms, 8 k-points, spin-polarised): 13 min on 16 vCPUs (AMD EPYC).", "Together these used 18 vCPU-hours.", "Its runs, timed or not, include those on the perfect crystal, but not any shared ones behind its element's energy."]}}